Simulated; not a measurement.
{"formula": "C2H9Ag2N2S3Sb", "space_group": "Pc", "property": "orbital make-up of the electronic states", "method": {"name": "r²SCAN+rVV10, with Löwdin's projections of the states", "program": "our DFT code", "known_error": "In our tests on 61 crystals, our DFT code and VASP agreed within 0.05 eV on a centre and 1 point on a share nine times in ten, but another choice of orbitals often changes a share by 10 to 60% of itself, and typically moves a centre by 0.1 eV, or by 0.3 for an early metal's d and 0.7 for a metal's p."}, "notes": ["Our DFT code projects the states on free atoms' orbitals, made orthogonal by Löwdin's method, and our own script averages over energy, so counts and shares are approximate.", "A shell's centre is the mean energy of the middle 80% of its filled states, over all its element's atoms, and its marks are the means around their 10% and 90% points. Its count includes its share of the bonds, so a formally empty shell has one too.", "Energies are from the valence-band top, and states are counted down to −12 eV, or −17 for Sb 5s. A shell may have gaps between its marks, so its centre is a mean and needn't be a level. Weight in a distant band can pull a mark far out, and the centre too.", "The shares of the highest filled and the lowest empty state are means over any states that are degenerate with them. Those within 0.3 eV can differ, since a flatter band nearby can outweigh that state.", "The rest of the states lies in shells that aren't named, such as most elements' outer s, or in no orbital, as between the atoms. Most metals' empty p shells aren't projected on, so their neighbours' counts and shares take in part of that weight.", "These states are calculated without spin–orbit coupling, which would split Sb 5p.", "The remaining notes are on the crystal's structure and ground state.", "r²SCAN+rVV10 puts Cu's and Ag's filled d levels too high, so such a compound's gap is typically 0.6 to 1.1 eV too narrow, and can close."], "caution": "Some of these results are doubtful; see the notes after them.", "values": {"filled_shells": {"Ag 4d": {"electrons_per_atom": 9.8, "centre_eV": -3.19, "lower_mark_eV": -4.2, "upper_mark_eV": -1.3}, "Sb 5s": {"electrons_per_atom": 1.7, "centre_eV": -8.84, "lower_mark_eV": -13.5, "upper_mark_eV": -1.9}, "Sb 5p": {"electrons_per_atom": 2.2, "centre_eV": -3.44, "lower_mark_eV": -4.7, "upper_mark_eV": -0.9}, "C 2p": {"electrons_per_atom": 2.9, "centre_eV": -6.7, "lower_mark_eV": -10.1, "upper_mark_eV": -4.5}, "N 2p": {"electrons_per_atom": 4.0, "centre_eV": -7.13, "lower_mark_eV": -10.0, "upper_mark_eV": -2.1}, "H 1s": {"electrons_per_atom": 0.6, "centre_eV": -7.22, "lower_mark_eV": -10.9, "upper_mark_eV": -4.0}, "S 3p": {"electrons_per_atom": 4.8, "centre_eV": -2.27, "lower_mark_eV": -4.7, "upper_mark_eV": -0.3}}, "shares_within_0.3_eV_of_the_valence_band_top_percent": {"S 3p": 66, "Ag 4d": 22, "Sb 5p": 3, "Sb 5s": 2, "N 2p": 1, "H 1s": 1, "the rest": 4}, "shares_within_0.3_eV_of_the_conduction_band_bottom_percent": {"S 3p": 32, "Sb 5p": 29, "Sb 5s": 7, "Ag 4d": 3, "H 1s": 2, "C 2p": 1, "N 2p": 1, "the rest": 25}, "shares_of_the_highest_filled_state_percent": {"S 3p": 70, "Ag 4d": 24, "Sb 5p": 1, "N 2p": 1, "H 1s": 1, "the rest": 3}, "shares_of_the_lowest_empty_state_percent": {"S 3p": 36, "Sb 5p": 21, "Sb 5s": 14, "Ag 4d": 3, "H 1s": 2, "N 2p": 1, "C 2p": 1, "the rest": 22}}, "structure": {"cell": {"a": 6.103, "b": 11.89, "c": 7.395, "beta": 119.11}, "sites": [["Ag", "2a", 0, 0.1046, 0], ["Ag", "2a", 0.4094, 0.115, 0.91], ["Sb", "2a", 0.5943, 0.1062, 0.4942], ["C", "2a", 0.1471, 0.4829, 0.7966], ["C", "2a", 0.9059, 0.4496, 0.1853], ["N", "2a", 0.1093, 0.3721, 0.7015], ["N", "2a", 0.9395, 0.339, 0.2863], ["H", "2a", 0.0692, 0.2913, 0.2686], ["H", "2a", 0.2054, 0.478, 0.9621], ["H", "2a", 0.275, 0.3296, 0.7595], ["H", "2a", 0.2967, 0.4729, 0.2844], ["H", "2a", 0.7518, 0.4935, 0.191], ["H", "2a", 0.7739, 0.2944, 0.2274], ["H", "2a", 0.8529, 0.4362, 0.023], ["H", "2a", 0.9948, 0.3248, 0.7364], ["H", "2a", 1.0049, 0.3509, 0.4496], ["S", "2a", 0.0155, 0.1004, 0.5368], ["S", "2a", 0.3906, 0.2323, 0.1961], ["S", "2a", 0.6533, 0.2365, 0.7694]], "relaxed_in": "r²SCAN+rVV10", "starting_structure": "a measured one from the Crystallography Open Database"}, "ground_state": {"method": "r²SCAN+rVV10", "program": "our DFT code", "energy_above_hull_meV_per_atom": 50, "magnetic_order": "none"}, "notes_on_the_results": {"notes": ["What a shell has below the lowest energy that is counted, as in the 2s bands of N, O and F, is left out, so its count can be short. That limit may run through a band here, so the marks and centres of C 2p and H 1s may depend on it."]}, "run_times": {"this_property": ["Our DFT code, r²SCAN+rVV10 single point with density of states (38 atoms, 60 k-points, 450-point k-mesh for the density of states): 2.0 min on 16 vCPUs (AMD EPYC)."]}}